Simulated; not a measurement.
{"formula": "ZrS2", "space_group": "P6_3mc", "property": "core-level binding energy in X-ray photoemission", "of": {"line": "S 2p3/2"}, "method": {"name": "HSE06 without the valence electrons' spin–orbit coupling, with a core electron taken out of one atom in a supercell of 54 atoms, and the valence electrons relaxed (ΔSCF)", "program": "dft", "known_error": "In our tests without moments, this calculation in HSE06 missed 25 measured lines of B to Ti by 0.45 eV on average, mostly on the low side."}, "notes": ["The hole leaves the supercell charged. The DFT code adds 0.23 eV for its periodic images, with the electrons' permittivity of 4.7 to 9.4 that it gives in r²SCAN.", "Counted from the valence band's top, an energy tells as much of that top as of the atom's charge, and a spectrum that is counted from the Fermi level would lie higher.", "The sites of S are numbered as the structure lists them, and a value without a site is the mean over its atoms.", "The energies are the calculation's own, with no measured line to set their scale. In the supercell, the DFT code's search for a lower state of the electrons was off. Satellites, vibrations and surfaces are left out.", "The remaining notes are on the crystal's structure and ground state.", "The gap in r²SCAN+rVV10 is typically 20 to 30% too narrow, by our tests."], "structure": {"cell": {"a": 3.677, "c": 11.854}, "sites": [["Zr", "2b", "1/3", "2/3", 0], ["S", "2a", 0, 0, 0.1216], ["S", "2b", "1/3", "2/3", 0.3785]], "relaxed_in": "r²SCAN+rVV10", "starting_structure": "a calculated one from the Open Quantum Materials Database"}, "values": {"binding_energy_from_the_valence_band_top_eV": 159.98, "binding_energy_from_the_valence_band_top_by_site_eV": {"S1": 159.97, "S2": 159.99}, "counted_from": "the valence band's top"}, "ground_state": {"method": "r²SCAN+rVV10", "program": "dft", "energy_above_hull_meV_per_atom": 0, "magnetic_order": "none"}, "notes_on_the_results": {"notes": ["The same calculation in plain r²SCAN gives a mean of 162.29 eV. Part of that difference is the core's own, and alike in all of the element's crystals."]}, "run_times": {"this_property": ["HSE06 single point (6 atoms, 72 k-points): 10 s on 16 vCPUs (AMD EPYC).", "r²SCAN DFPT permittivity and Born charges with their ground state (6 atoms, 192 k-points, 576-point k-mesh for the density and further k-points of its own for the field's response): 59 s on 4 vCPUs (AMD EPYC).", "pydefect, image-charge correction: 2 s on 4 vCPUs (AMD EPYC).", "HSE06 ΔSCF core-level binding energy from a ground state and a spin-polarised core-hole run, 2 runs (54 atoms, 2×2×2 k-mesh): 14 min each on 32 vCPUs (AMD EPYC).", "r²SCAN+rVV10 single point (6 atoms, 72 k-points): 5 s on 4 vCPUs (AMD EPYC).", "r²SCAN single point (6 atoms, 72 k-points): 6 s on 4 vCPUs (AMD EPYC).", "r²SCAN ΔSCF core-level binding energy from a ground state and a spin-polarised core-hole run, 2 runs (54 atoms, 2×2×2 k-mesh): 36 to 45 s each on 16 vCPUs (AMD EPYC).", "Together these used 15 vCPU-hours."]}}